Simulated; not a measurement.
{"formula": "Sn3GeSe4", "space_group": "Pm", "property": "second-order optical susceptibility", "method": {"name": "r²SCAN perturbation theory to third order, for the electrons at low frequency with the ions held, on the structure from r²SCAN+rVV10", "program": "The DFT code, with our own scripts for the figures over directions", "known_error": "In our tests on CdTe, ZnGeP₂, GaAs and ZnO, whose gaps in r²SCAN are under 1.5 eV, the largest entries were 1.2, 1.2, 1.35 and 3.2 times those measured with infrared light (ZnO's by Zu et al., arXiv:2304.14532), and a smaller entry was far rougher."}, "notes": ["The response has local fields but no excitons, and keeps r²SCAN's own gap, which is about 0.8 eV on its k-mesh, though a mesh can miss the band edges.", "d is half of χ⁽²⁾, in Voigt's notation with x, y and z along a, b and c. Symmetry, and Kleinman's at low frequency, gives the entries that aren't listed, and all change sign in the inverted crystal.", "A powder's d is Kurtz and Perry's root mean square over orientations, which ignores phase matching. The largest d is a size, without its sign.", "Where a cation has a lone pair, as Pb, Bi and Sn can, r²SCAN can greatly overstate the polar distortion, as it did in PbTiO₃ and Sn₂P₂S₆.", "The values leave out spin–orbit coupling."], "caution": "The crystal's structure or ground state is in some doubt; see the notes after the results.", "structure": {"cell": {"a": 4.579, "b": 4.039, "c": 11.367, "beta": 90.19}, "sites": [["Sn", "1a", 0, 0, 0], ["Sn", "1a", 0.2706, 0, 0.4906], ["Sn", "1b", 0.4959, 0.5, 0.7297], ["Ge", "1b", 0.7556, 0.5, 0.2351], ["Se", "1a", 0.3972, 0, 0.2528], ["Se", "1a", 0.8991, 0, 0.7574], ["Se", "1b", 0.4025, 0.5, 0.9668], ["Se", "1b", 0.8691, 0.5, 0.4547]], "relaxed_in": "r²SCAN+rVV10", "starting_structure": "a calculated one from the Open Quantum Materials Database"}, "values": {"powder_d_pm_per_V": 73.5, "largest_d_with_pump_and_harmonic_polarised_alike_pm_per_V": 127, "light_polarised_for_that_d": "at θ = 80° from z and φ = 53° from x", "d_pm_per_V": {"d12": 98.4, "d11": 35.6, "d32": 26.1, "d33": -15.9, "d13": 15.2, "d31": 10.3}, "refractive_indices_for_light_polarised": {"at θ = 65° from z and φ = 180° from x": 3.707, "at θ = 25° from z and φ = 0° from x": 3.817, "along b": 3.975}, "miller_ratio_pm_per_V": 0.029}, "ground_state": {"method": "r²SCAN+rVV10", "program": "dft", "energy_above_hull_meV_per_atom": 14, "magnetic_order": "none"}, "notes_on_the_results": {"notes": ["Miller's ratio is the powder's d over the cube of the mean linear susceptibility. The run bounds its own numerical error at 0.04 pm/V in an entry of d.", "The remaining notes are on the crystal's structure and ground state.", "At its size, the gap in r²SCAN+rVV10 is typically 20 to 40% too narrow, by our tests, and can be under half the real one."]}, "run_times": {"this_property": ["r²SCAN DFPT Raman tensors and χ⁽²⁾ with their ground state (8 atoms, 60 k-points, 1,344-point k-mesh for the density and further k-points of its own for the field's response): 61 min on 16 vCPUs (Intel Xeon)."]}}